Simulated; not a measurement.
{"formula": "HfTiNbPt", "space_group": "P4mm", "property": "plasma frequency and Fermi velocity", "method": {"name": "r²SCAN", "program": "The DFT code and BoltzTraP2 26.3.1", "known_error": "In our tests on 28 metals, its plasma frequencies missed the measured ones by 13% in the median and were mostly too high, most of all in the magnets Fe and FeSn, at 1.7 and 2.6 times the measured."}, "notes": ["BoltzTraP2 interpolated the bands from 256 irreducible k-points. The sums over the Fermi surface are at 300 K, without spin–orbit coupling. The plasma frequency is Drude's, unscreened. All electrons are taken to have one mean free path λ, which isn't calculated. Correlations that make electrons heavier are left out."], "values": {"plasma_frequency_eV": 5.34, "rms_fermi_velocity_1e5_m_per_s": 5.02, "resistivity_times_mean_free_path_1e-16_ohm_m2": 9.05, "lowest_plasma_frequency_eV": 4.17, "highest_plasma_frequency_eV": 5.84, "resistivity_times_mean_free_path_along_best_axis_1e-16_ohm_m2": 7.62, "resistivity_times_mean_free_path_along_worst_axis_1e-16_ohm_m2": 14.5}, "structure": {"cell": {"a": 3.282, "c": 6.536}, "sites": [["Hf", "1a", 0, 0, 0], ["Ti", "1a", 0, 0, 0.4903], ["Nb", "1b", 0.5, 0.5, 0.7292], ["Pt", "1b", 0.5, 0.5, 0.25]], "relaxed_in": "r²SCAN", "starting_structure": "a calculated one from the Alexandria database"}, "ground_state": {"method": "r²SCAN", "program": "dft", "energy_above_hull_meV_per_atom": 108, "magnetic_order": "none"}, "notes_on_the_results": {"notes": ["The plasma frequency is 5.84 eV in the ab plane and 4.17 along c, with a root mean square of 5.34. On their own k-mesh, these sums have 0.76 states per eV and atom at the Fermi level.", "The resistivity times λ is 7.62 × 10⁻¹⁶ Ω m² in the ab plane and 14.5 along c, with a harmonic mean of 9.05."]}, "run_times": {"this_property": ["r²SCAN single point with band energies, 3 runs (4 atoms, 576 k-points): from 19 s (bands at 108 k-points) to 34 s (bands at 320 k-points) on 4 vCPUs (Intel Xeon), summing to 81 s.", "BoltzTraP2, band interpolation and Boltzmann transport, 2 runs (4 atoms, 5 bands): 5 s (108 irreducible k-points) and 5 s (256 irreducible k-points) on 4 vCPUs (Intel Xeon).", "Together these used 6.1 vCPU-minutes."]}}